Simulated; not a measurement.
{"material": "amorphous In₅₄Ga₃₆W₁₀ oxide", "family": "amorphous oxide semiconductors", "design": {"base": "In", "second": "W", "second_percent": 10, "third": "Ga", "third_percent": 36, "fourth": null, "fourth_percent": 0}, "nominal_atomic_percent": {"Ga": 13.58, "In": 20.38, "O": 62.26, "W": 3.77}, "method": "One cell of this glass, which learned potentials quenched from the melt and DFT then relaxed. One cell's values scatter about the glass's. Springs kept the hot anions from pairing. So fast a quench leaves more disorder than a real glass has, and the composition may really crystallise or unmix. VASP then calculated the cells in r²SCAN+rVV10 at one k-point, without spin. A cell counts as relaxed if no force is over 0.15 eV/Å. A learned potential proposes how the ions follow a strain or a field, and directions in which it slides are pinned. That can leave one cell's modulus a fifth too high. The moduli are Voigt's averages, an upper bound. Neighbours are counted within 1.32 times the cation's usual distance to its three nearest anions, and their means are over the cations. The mean bond length averages each kind of bond's median. The formation energy is from the elements' crystals and molecules, whose runs had their own cutoff and k-meshes, with no correction. The electrons' responses are plain r²SCAN's. ε∞ is from our DFT code, by perturbation theory on a 3×3×3 mesh, with the cells as VASP had relaxed them. The ions' part of κ is VASP's, with Born charges from a finite field at one k-point. The spectrum is VASP's, of independent electrons on a 3×3×3 mesh, with the empty bands raised by HSE06's shift. Tauc's line is fitted where α is 30,000 to 200,000 per cm, and no gap is given where it ends well below the cells' lowest transitions. The index is at 633 nm, from our DFT code's ε∞, with that spectrum's dispersion.", "check_against_measurements": {"summary": "Against measurements on dense films and bulk glasses of oxides and oxynitrides, this method's mean error, and its root-mean-square error in a change, were: density 1% low and 5% (45 cases); Young's modulus 18% low and 21% (29 cases); index 1% high and 3% (34 cases); dielectric constant κ 3% low and 37% (76 cases); Tauc gap 13% low and 23% (31 cases, and 1 with no value). Over amorphous materials of all sorts, they were 1% high and 2% for 50 bond lengths, and 1% high and 13% for 53 coordination numbers. No formation energy or thermal conductivity was compared. Those cases had ε∞ from VASP's finite field at one k-point, so the index and κ with our DFT code's ε∞ haven't been compared with measurements.", "properties": {"density": {"bar": "met", "least_change_taken_as_resolved": "12%"}, "Young's modulus": {"bar": "missed, with an error in a change of 21% (23% among films), against a bar of 11% and 64% for predicting no change", "least_change_taken_as_resolved": "26%"}, "refractive index": {"bar": "missed, with an error in a change of 4.1% among films, against a bar of 3.5% and 19% for predicting no change", "least_change_taken_as_resolved": "7%"}, "dielectric constant κ": {"bar": "missed, with an error in a change of 37% (45% among films), against a bar of 15% and 90% for predicting no change", "least_change_taken_as_resolved": "57%"}, "mean bond length": {"bar": "missed, with an error in a change of 2.7% among films, against a bar of 2% and 22% for predicting no change", "least_change_taken_as_resolved": "4%"}, "mean coordination number": {"bar": "missed, with an error in a change of 13% (15% among films), against a bar of 10% and 69% for predicting no change", "least_change_taken_as_resolved": "17%"}}}, "atoms_in_the_cell": {"Ga": 14, "In": 20, "O": 60, "W": 3}, "density_g_per_cm3": 6.374, "youngs_modulus_gpa": 113.18, "mean_coordination": 5.27, "mean_bond_length_angstrom": 2.052, "formation_energy_ev_per_atom": -1.919, "static_dielectric_constant": 14.242, "refractive_index": 2.07, "tauc_gap_ev": 3.137, "bulk_modulus_gpa": 108.912, "shear_modulus_gpa": 42.652, "electronic_dielectric_constant": 4.102, "hse06_gap_between_levels_at_gamma_ev": 3.06, "failures": [], "structure_from_the_learned_potential": {"cubic_cell_side_angstrom": 10.807, "positions_angstrom": {"Ga": [[10.37, 7.149, 2.002], [2.439, 6.267, 5.997], [3.179, 5.104, 8.836], [8.867, 8.743, 8.127], [10.314, 10.559, 5.878], [0.951, 2.407, 2.475], [0.614, 4.609, 0.002], [7.905, 5.66, 3.282], [1.231, 10.771, 0.236], [7.323, 3.826, 6.022], [10.404, 4.659, 4.682], [6.888, 6.449, 6.762], [5.788, 8.842, 0.443], [4.992, 7.17, 9.123]], "In": [[8.872, 2.882, 0.08], [8.899, 9.859, 0.11], [2.437, 3.027, 5.833], [2.543, 9.896, 5.656], [5.538, 5.282, 0.83], [4.555, 7.35, 3.197], [10.748, 10.222, 2.671], [3.673, 10.496, 2.4], [0.439, 1.258, 8.366], [3.274, 2.57, 0.065], [6.181, 1.378, 0.928], [8.192, 1.018, 7.917], [10.36, 4.308, 7.734], [3.553, 10.421, 9.311], [2.144, 5.21, 2.79], [8.627, 1.999, 3.79], [2.402, 7.621, 0.471], [5.691, 9.413, 6.97], [8.406, 6.33, 10.144], [10.787, 7.614, 5.303]], "O": [[0.904, 8.49, 1.778], [6.163, 5.846, 2.706], [8.176, 10.562, 3.858], [1.175, 3.683, 4.153], [4.494, 3.201, 5.472], [10.332, 0.342, 0.733], [4.978, 5.15, 9.445], [3.025, 4.923, 7.043], [1.967, 1.174, 9.799], [6.385, 8.577, 2.552], [10.202, 5.218, 9.575], [0.469, 9.612, 4.547], [9.146, 8.877, 2.143], [4.14, 8.725, 1.346], [7.409, 4.437, 10.27], [1.081, 0.153, 6.75], [1.826, 0.533, 1.952], [2.138, 4.08, 9.914], [9.696, 10.603, 8.845], [1.969, 9.373, 10.179], [7.058, 1.944, 9.77], [6.719, 8.604, 5.23], [0.252, 6.286, 3.613], [7.951, 2.049, 1.739], [9.312, 8.176, 9.883], [9.207, 3.957, 6.083], [3.251, 6.078, 4.348], [9.656, 8.896, 6.47], [10.756, 3.206, 0.991], [6.936, 10.251, 0.504], [3.676, 6.146, 1.585], [5.248, 3.264, 0.397], [8.721, 7.325, 4.092], [3.226, 1.138, 4.833], [1.079, 2.943, 7.312], [5.184, 1.131, 2.932], [0.453, 5.648, 6.139], [8.207, 6.944, 7.925], [6.568, 4.749, 7.614], [9.133, 1.106, 5.992], [7.373, 9.885, 7.994], [3.776, 9.198, 4.044], [3.828, 10.2, 7.298], [0.999, 6.025, 1.073], [8.865, 6.162, 1.497], [1.894, 7.954, 6.222], [3.135, 6.884, 9.397], [4.505, 2.731, 8.76], [5.76, 0.434, 5.771], [10.568, 1.402, 3.439], [5.073, 9.025, 9.502], [6.284, 7.102, 10.646], [9.032, 4.186, 3.506], [4.23, 0.636, 0.359], [6.871, 2.511, 7.394], [9.622, 2.549, 8.907], [2.499, 3.27, 1.916], [7.096, 5.516, 5.201], [5.355, 7.333, 7.303], [6.793, 2.636, 4.596]], "W": [[5.107, 1.657, 4.722], [6.122, 3.448, 8.959], [7.705, 8.852, 3.725]]}}, "structure_relaxed_by_dft": {"cubic_cell_side_angstrom": 10.762, "positions_angstrom": {"Ga": [[10.325, 7.118, 2.0], [2.48, 6.263, 6.006], [3.139, 5.061, 8.797], [8.853, 8.711, 8.087], [10.275, 10.559, 5.81], [0.981, 2.386, 2.501], [0.595, 4.597, 0.022], [7.881, 5.619, 3.255], [1.192, 10.711, 0.217], [7.268, 3.825, 6.005], [10.376, 4.641, 4.673], [6.837, 6.481, 6.661], [5.741, 8.803, 0.417], [4.947, 7.124, 9.061]], "In": [[8.853, 2.833, 0.093], [8.85, 9.812, 0.096], [2.436, 2.99, 5.83], [2.541, 9.87, 5.62], [5.502, 5.249, 0.827], [4.558, 7.31, 3.196], [10.694, 10.184, 2.657], [3.644, 10.445, 2.395], [0.43, 1.272, 8.315], [3.254, 2.548, 0.075], [6.155, 1.361, 0.916], [8.145, 1.015, 7.898], [10.302, 4.323, 7.711], [3.517, 10.402, 9.255], [2.151, 5.185, 2.795], [8.604, 1.993, 3.791], [2.381, 7.59, 0.452], [5.658, 9.377, 6.954], [8.342, 6.297, 10.087], [0.004, 7.587, 5.303]], "O": [[0.894, 8.486, 1.749], [6.134, 5.82, 2.685], [8.172, 10.5, 3.907], [1.186, 3.654, 4.155], [4.483, 3.178, 5.457], [10.25, 0.373, 0.729], [4.94, 5.119, 9.414], [3.059, 4.877, 7.003], [1.943, 1.18, 9.758], [6.352, 8.558, 2.585], [10.148, 5.222, 9.549], [0.497, 9.562, 4.517], [9.089, 8.834, 2.151], [4.107, 8.684, 1.335], [7.372, 4.4, 10.222], [1.093, 0.221, 6.676], [1.809, 0.543, 1.932], [2.113, 4.054, 9.897], [9.677, 10.544, 8.805], [1.939, 9.322, 10.096], [7.023, 1.908, 9.714], [6.738, 8.45, 5.278], [0.286, 6.257, 3.605], [7.927, 2.017, 1.747], [9.286, 8.122, 9.851], [9.154, 3.98, 6.065], [3.26, 6.067, 4.341], [9.605, 8.892, 6.41], [10.722, 3.188, 1.028], [6.901, 10.197, 0.512], [3.659, 6.118, 1.571], [5.239, 3.236, 0.367], [8.724, 7.263, 4.078], [3.22, 1.13, 4.769], [1.076, 2.972, 7.308], [5.178, 1.115, 2.894], [0.478, 5.64, 6.139], [8.152, 6.925, 7.871], [6.52, 4.752, 7.585], [9.09, 1.155, 5.979], [7.338, 9.839, 7.985], [3.787, 9.149, 4.038], [3.818, 10.236, 7.251], [0.992, 6.017, 1.084], [8.816, 6.128, 1.486], [1.908, 7.947, 6.243], [3.085, 6.848, 9.34], [4.452, 2.701, 8.718], [5.778, 0.374, 5.678], [10.541, 1.377, 3.472], [5.025, 8.987, 9.427], [6.255, 7.067, 10.586], [9.019, 4.146, 3.475], [4.208, 0.615, 0.351], [6.811, 2.494, 7.355], [9.573, 2.552, 8.878], [2.539, 3.25, 1.939], [7.041, 5.487, 5.135], [5.26, 7.293, 7.232], [6.763, 2.641, 4.558]], "W": [[5.108, 1.646, 4.682], [6.073, 3.436, 8.922], [7.694, 8.791, 3.744]]}}, "run_times": ["r²SCAN response to a field in our DFT code, 4 runs (97 to 101 atoms): 29 to 37 s each on one H100."]}